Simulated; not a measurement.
{"formula": "CdZnTe2", "space_group": "Cm", "property": "point defect", "of": {"defect": "Te on Zn's site", "site": ["Zn", "2a", 0.4938, 0, 0.4858]}, "method": {"name": "DD-RSH-CAM supercell at one k-point, with the atoms held where r²SCAN+rVV10 left them after a search in PBEsol, and corrected for its size", "program": "VASP 6.6.1, with our DFT code for the band gap and the permittivities, and pydefect 0.10.1 for the correction", "known_error": "This sort of defect wasn't checked systematically, but donors' levels deeper than 0.1 eV were 0.4 eV from measured ones on average, and anion vacancies' 0.2 eV."}, "notes": ["Charges from +4 to −2 were calculated, in a supercell of 48 atoms whose images lie 11.8 Å apart. There, at one mean-value k-point, away from Γ, VASP relaxed 28 defect structures with PBEsol, and then, with r²SCAN+rVV10, the best at each charge that the defect held. A relaxation stops, often at its first step in the second functional, once it is predicted to gain under 4 meV more in the first or 8 meV in the second, and that gain is counted. One that runs out of steps may have up to 50 meV left. The size correction (after Kumagai and Oba) uses a static permittivity of 10.5 to 10.6 by axis. Of two sites it is on the one that is lowest at a charge of +4, by 0.00 eV in PBEsol. Its other charges were started only there, and on another site its levels may differ.", "Only the nearest neighbours are listed, so longer bonds may be left out.", "The remaining notes are on the crystal's structure and ground state.", "The gap in r²SCAN+rVV10 is typically 20 to 30% too narrow, by our tests.", "With spin–orbit coupling a gap in r²SCAN+rVV10 is usually too narrow, so it needn't be nearer the real one than the gap without."], "caution": "Some of these results are doubtful; see the notes after them.", "values": {"host_band_gap_eV": 2.26, "stable_charges": [2, 1, 0, -1, -2], "transition_levels": [{"charges": "+2/+1", "above_valence_band_eV": 0.29, "below_conduction_band_eV": 1.97}, {"charges": "+1/0", "above_valence_band_eV": 0.59, "below_conduction_band_eV": 1.66}, {"charges": "0/-1", "above_valence_band_eV": 1.42, "below_conduction_band_eV": 0.84}, {"charges": "-1/-2", "above_valence_band_eV": 1.69, "below_conduction_band_eV": 0.57}]}, "structure": {"cell": {"a": 14.74, "b": 4.433, "c": 7.747, "beta": 99.74}, "sites": [["Cd", "2a", 0, 0, 0], ["Cd", "2a", 0.2449, 0, 0.7371], ["Zn", "2a", 0.4938, 0, 0.4858], ["Zn", "2a", 0.7488, 0, 0.2468], ["Te", "2a", 0.1938, 0, 0.0712], ["Te", "2a", 0.4383, 0, 0.7911], ["Te", "2a", 0.6753, 0, 0.5347], ["Te", "2a", 0.9306, 0, 0.3174]], "relaxed_in": "r²SCAN+rVV10", "starting_structure": "a calculated one from the Alexandria database"}, "ground_state": {"method": "r²SCAN+rVV10", "program": "our DFT code", "energy_above_hull_meV_per_atom": 8, "magnetic_order": "none"}, "notes_on_the_results": {"notes": ["VASP then ran DD-RSH-CAM on five of the defect's structures and on the perfect cell, with the atoms held. Those are the states that were stable in r²SCAN or might become so, and the hybrid hasn't tested any other charge. The valence-band top is the perfect cell's highest level, moved by r²SCAN's step from its k-point to the true top, and the gap of 2.3 eV is DD-RSH-CAM's by our DFT code. These values leave out spin–orbit coupling, which narrows the ground state's gap by 0.25 eV. DD-RSH-CAM's share of exact exchange falls from 100% at short range to 13% at long range, which is the inverse of the crystal's electronic permittivity, and is half way between at 0.4 Å.", "As the Fermi level rises through the gap, the defect's charge goes from +2 to +1, then 0, then −1, then −2. (+2/+1) lies 0.29 eV above the valence-band top and 1.97 eV below the conduction-band bottom. (+1/0) lies 0.59 eV above the valence-band top and 1.66 eV below the conduction-band bottom. (0/−1) lies 1.42 eV above the valence-band top and 0.84 eV below the conduction-band bottom. (−1/−2) lies 1.69 eV above the valence-band top and 0.57 eV below the conduction-band bottom.", "Counting from the valence-band top, the study from r²SCAN+rVV10's energies, in HSE06's gap of 1.8 eV, has (+2/+1) at 0.10 eV; (+1/0) at 0.42 eV; (0/−1) at 1.14 eV; (−1/−2) at 1.45 eV. That puts (+2/+1) 1.73 eV, (+1/0) 1.41 eV, (0/−1) 0.70 eV and (−1/−2) 0.39 eV below HSE06's conduction-band bottom.", "At a charge of +2, it has 4 Te at 2.85 to 3.02 Å, where Zn had 4 Te at 2.63 to 2.66 Å. At a charge of +1, with one unpaired electron and 86% of the atoms' spin on two Te, it has 4 Te at 2.82 to 3.31 Å, where Zn had 4 Te at 2.63 to 2.66 Å, and lies 0.7 Å off the site. At a charge of 0, it has 3 Te at 2.82 to 2.96 Å, where Zn had 4 Te at 2.63 to 2.66 Å (of which 1 Te is now 3.57 Å away), and lies 1.1 Å off the site. At a charge of −1, with one unpaired electron and 60% of the atoms' spin on one Te, it has 3 Te at 2.88 to 3.27 Å and 1 Cd at 2.98 Å, where Zn had 4 Te at 2.63 to 2.66 Å (of which 1 Te is now 3.59 Å away), and lies 1.4 Å off the site, and one Te atom has moved 1.1 Å away from the defect's site. At a charge of −2, it has 1 Cd at 2.81 Å and 2 Te at 2.85 to 2.99 Å, where Zn had 4 Te at 2.63 to 2.66 Å (of which 2 Te are now 3.60 to 3.62 Å away), and lies 1.7 Å off the site, and one Te atom has moved 1.2 Å away from the defect's site.", "That near the valence-band top, and at so high a charge, (+2/+1) may not lie in the gap at all, given the error of the correction for the cell's size.", "Another form of this crystal is 4 meV per atom lower, so this one may be unstable to a distortion that this supercell can't hold."]}, "run_times": {"this_property": ["Our DFT code, r²SCAN DFPT permittivity and Born charges with their ground state (8 atoms, 96 k-points, 432-point k-mesh for the density and further k-points of its own for the field's response): 2.3 min on 16 vCPUs (AMD EPYC).", "Our DFT code, RPA@r²SCAN dielectric matrix at one q-point with its ground state (8 atoms, 3 k-points, 1,041 empty bands, 150 eV screening cutoff): 33 s on 16 vCPUs (AMD EPYC).", "Our DFT code, DD-RSH-CAM single point (8 atoms, 72 k-points): 3.9 min on 16 vCPUs (AMD EPYC).", "Our DFT code, r²SCAN single point, 2 runs (8 atoms): 8 s (36 k-points) and 20 s (160 k-points) on 4 vCPUs (AMD EPYC).", "Our DFT code, r²SCAN single point with band energies, 3 runs (8 atoms): from 9 s (36 k-points, bands at 11 k-points) to 29 s (36 k-points, bands at 100 k-points) on 4 vCPUs (AMD EPYC), summing to 56 s.", "Our DFT code, HSE06 single point (8 atoms, 72 k-points): 2.2 min on 16 vCPUs (AMD EPYC).", "Our DFT code, r²SCAN DFPT Γ-point phonons, permittivity and Born charges with their ground state (8 atoms, 96 k-points, 432-point k-mesh for the density and further k-points of its own for the field's response): 3.7 min on 16 vCPUs (AMD EPYC).", "pydefect, finite-size charge corrections, 30 runs: 2 to 4 s each on 4 vCPUs, summing to 77 s.", "Its runs, timed or not, include those on the perfect crystal, and the semilocal search for the defect's structures."]}}